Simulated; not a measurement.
{"formula": "Hf4Cr2In5", "space_group": "P2/m", "property": "magnetocrystalline anisotropy and orbital moments", "method": {"name": "r²SCAN with spin–orbit coupling, in the projected form, by second variation, summed by tetrahedra", "program": "dft", "known_error": "On 20 ferromagnetic metals in our tests, given their measured structures and orders, it had the measured easy direction for 16 and the anisotropy constant within a factor of two for 10, but another order can reverse its sign. r²SCAN has no unique form for spins that can tilt. On 60 random magnets with small cells, in the DFT code but with smearing, older PAW data and coarser k-meshes, the spin–orbit part in its multicollinear form, which we trust less, differed from the projected form's by a median of 21%, and had the other sign for 6. In the projected form, second variation came within 10% of self-consistent runs for 56 of the 58 of those that had both."}, "notes": ["These values belong to the calculated collinear order, which may well not be the real one, and another order would have others.", "The anisotropy field is 2K/M, the magnetic hardness is √(K/μ₀M²), and the bound on the energy product is for a coercivity as large as that field.", "With so heavy an element, second variation can be a third off a self-consistent result.", "The anisotropy is for 0 K, and includes the dipolar energy. We haven't tested the orbital moments against measurements.", "An element's sites are numbered as they come in the structure.", "The remaining notes are on the crystal's structure and ground state.", "r²SCAN puts the magnetic metals Cr, Fe and Co too low in energy beside many of their compounds, so one that has been made can seem unstable, most of all where that element is among its competing phases.", "r²SCAN can give a metal moments that are too large, or that the real one lacks, and can choose the wrong order."], "values": {"anisotropy_constant_MJ_per_m3": 0.41, "anisotropy_energy_meV_per_magnetic_atom": 0.29, "easy_axis": "[1 0 0.20]", "hard_axis": "b", "direction_is_clear_of_the_k_point_error": true, "anisotropy_field_T": 4.1, "magnetic_hardness_parameter": 2.87, "bound_on_the_energy_product_kJ_per_m3": 12, "spin_magnetisation_T": 0.25, "orbital_moments_μB": {"spins along [1 0 0.20]": {"Hf1": -0.025, "Hf2": -0.026, "Cr": -0.077}, "spins along [−0.21 0 1]": {"Hf1": -0.026, "Hf2": -0.034, "Cr": -0.066}}}, "structure": {"cell": {"a": 7.624, "b": 3.202, "c": 9.419, "beta": 94.31}, "sites": [["Hf", "2m", 0.2788, 0, 0.5633], ["Hf", "2m", 0.3142, 0, 0.1388], ["Cr", "2n", 0.425, 0.5, 0.3634], ["In", "1b", 0, 0.5, 0], ["In", "2n", 0.0477, 0.5, 0.3264], ["In", "2n", 0.3425, 0.5, 0.8562]], "relaxed_in": "r²SCAN", "starting_structure": "a calculated one from the Alexandria database"}, "ground_state": {"method": "r²SCAN", "program": "dft", "energy_above_hull_meV_per_atom": 88, "magnetic_order": "ferromagnetic"}, "notes_on_the_results": {"notes": ["Spin–orbit coupling is added to the collinear state by second variation. In r²SCAN the spin moments within atomic spheres are Hf1 −0.11, Hf2 −0.12, Cr 2.68 μB.", "The easiest direction is [1 0 0.20]. Spins along [−0.21 0 1] cost 0.291 meV per magnetic atom more, and along b, the hardest, 0.880. The barrier between the first two is K = 0.41 MJ/m³, to within about 0.03 from the k-points and how they are summed.", "In meV per magnetic atom, the energy along [−0.21 0 1] less that along [1 0 0.20] is made of +0.310 from spin–orbit coupling in second variation with smearing, −0.009 from removing the smearing and −0.009 from the dipolar fields between the atoms (without a sample's shape). Half the change in each element's spin–orbit energy is Hf +0.201, Cr +0.072, In +0.055. That splits what two elements cause together equally between them, and would add up to the first part if second order were exact.", "Orbital moments are means over a site's atoms, projected on orthogonalised (Löwdin) atomic orbitals, in second variation, and positive where parallel to the atom's spin.", "The dipolar part is summed over the spin density of the run without spin–orbit coupling. It leaves out each atom's field on itself, taking an atom to be all the points that lie nearest to it. With touching spheres as the atoms, it would be −0.008 meV per magnetic atom, in place of −0.009.", "In its projected form, r²SCAN sees the spin density only along the direction that is being tested, so a tilt of the spins away from that direction has no exchange field.", "The finest k-mesh has 1,440 points. The directions' energies are summed on it by tetrahedra, which have no smearing but converge more slowly with the k-mesh. The density, the spin and orbital moments and the elements' shares have a Gaussian smearing of 0.1 eV. The PAW data and the cutoff, of 528 eV, are the defaults of the DFT code."]}, "run_times": {"this_property": ["r²SCAN single point (11 atoms, 180 k-points, spin-polarised): 22 s on 8 vCPUs (Intel Xeon).", "NumPy and SciPy, dipolar sum over the spin density: 4 s on 8 vCPUs (Intel Xeon).", "r²SCAN single point with force-theorem magnetic anisotropy, continued from the converged state (11 atoms, 180 k-points, 1,440-point k-mesh for the non-self-consistent bands, spin-polarised): 3.4 min on 8 vCPUs (Intel Xeon).", "Together these used 31 vCPU-minutes."]}}